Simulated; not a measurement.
{"formula": "C13H13NO6", "space_group": "P-1", "property": "orbital make-up of the electronic states", "method": {"name": "r²SCAN+rVV10, with Löwdin's projections of the states", "program": "our DFT code", "known_error": "In our tests on 61 crystals, our DFT code and VASP agreed within 0.05 eV on a centre and 1 point on a share nine times in ten, but another choice of orbitals often changes a share by 10 to 60% of itself, and typically moves a centre by 0.1 eV, or by 0.3 for an early metal's d and 0.7 for a metal's p."}, "notes": ["Our DFT code projects the states on free atoms' orbitals, made orthogonal by Löwdin's method, and our own script averages over energy, so counts and shares are approximate.", "A shell's centre is the mean energy of the middle 80% of its filled states, over all its element's atoms, and its marks are the means around their 10% and 90% points. Its count includes its share of the bonds, so a formally empty shell has one too.", "What a shell has below the lowest energy that is counted, as in the 2s bands of N, O and F, is left out, so its count can be short.", "Energies are from the valence-band top, and states are counted down to −12 eV. A shell may have gaps between its marks, so its centre is a mean and needn't be a level. Weight in a distant band can pull a mark far out, and the centre too.", "The shares of the highest filled and the lowest empty state are means over any states that are degenerate with them. Those within 0.3 eV can differ, since a flatter band nearby can outweigh that state.", "The rest of the states lies in shells that aren't named, such as most elements' outer s, or in no orbital, as between the atoms.", "The remaining notes are on the crystal's structure and ground state.", "In a crystal of molecules, the gap in r²SCAN+rVV10 was typically 35 to 45% narrower than by G₀W₀ in our tests."], "structure": {"cell": {"a": 8.013, "b": 8.286, "c": 10.231, "alpha": 85.71, "beta": 74.16, "gamma": 68.45}, "sites": [["C", "2i", 0.0028, 0.2553, 0.0084], ["C", "2i", 0.0053, 0.8628, 0.8943], ["C", "2i", 0.0415, 0.274, 0.47], ["C", "2i", 0.152, 0.0153, 0.1572], ["C", "2i", 0.1545, 0.058, 0.2978], ["C", "2i", 0.1588, 0.305, 0.9363], ["C", "2i", 0.1586, 0.3763, 0.8069], ["C", "2i", 0.1916, 0.8733, 0.8332], ["C", "2i", 0.3037, 0.2954, 0.9926], ["C", "2i", 0.3018, 0.4282, 0.7332], ["C", "2i", 0.3705, 0.9842, 0.6571], ["C", "2i", 0.4471, 0.3476, 0.9201], ["C", "2i", 0.4455, 0.4107, 0.7908], ["H", "2i", 0.0249, 0.1749, 0.5429], ["H", "2i", 0.0781, 0.6062, 0.5034], ["H", "2i", 0.0435, 0.3906, 0.765], ["H", "2i", 0.1255, 0.677, 0.0211], ["H", "2i", 0.1484, 0.8844, 0.1626], ["H", "2i", 0.1691, 0.2964, 0.465], ["H", "2i", 0.2863, 0.0049, 0.0879], ["H", "2i", 0.301, 0.2554, 0.0959], ["H", "2i", 0.3041, 0.4816, 0.6333], ["H", "2i", 0.3461, 0.0724, 0.5748], ["H", "2i", 0.4277, 1.0311, 0.7247], ["H", "2i", 0.4637, 0.8544, 0.6177], ["H", "2i", 0.443, 0.6591, 0.0355], ["O", "2i", 0.0473, 0.2222, 0.337], ["O", "2i", 0.1907, 0.9792, 0.728], ["O", "2i", 0.2455, 0.9556, 0.3655], ["O", "2i", 0.2704, 0.5627, 0.236], ["O", "2i", 0.3314, 0.7945, 0.8702], ["O", "2i", 0.415, 0.4608, 0.3918], ["N", "2i", 0.4033, 0.5341, 0.284]], "relaxed_in": "r²SCAN+rVV10", "starting_structure": "a measured one from the Crystallography Open Database"}, "values": {"filled_shells": {"C 2p": {"electrons_per_atom": 2.7, "centre_eV": -4.86, "lower_mark_eV": -8.9, "upper_mark_eV": -1.3}, "H 1s": {"electrons_per_atom": 0.7, "centre_eV": -5.18, "lower_mark_eV": -9.3, "upper_mark_eV": -2.6}, "O 2p": {"electrons_per_atom": 4.4, "centre_eV": -3.61, "lower_mark_eV": -7.9, "upper_mark_eV": -1.0}, "N 2p": {"electrons_per_atom": 1.9, "centre_eV": -7.83, "lower_mark_eV": -8.5, "upper_mark_eV": -6.3}}, "shares_within_0.3_eV_of_the_valence_band_top_percent": {"C 2p": 72, "O 2p": 24, "H 1s": 2, "the rest": 2}, "shares_within_0.3_eV_of_the_conduction_band_bottom_percent": {"C 2p": 41, "O 2p": 36, "N 2p": 19, "H 1s": 1, "the rest": 3}, "shares_of_the_highest_filled_state_percent": {"C 2p": 73, "O 2p": 23, "H 1s": 2, "the rest": 2}, "shares_of_the_lowest_empty_state_percent": {"C 2p": 42, "O 2p": 35, "N 2p": 19, "H 1s": 1, "the rest": 3}}, "ground_state": {"method": "r²SCAN+rVV10", "program": "our DFT code", "energy_above_hull_meV_per_atom": 326, "magnetic_order": "none"}, "notes_on_the_results": {"notes": ["The remaining notes are on the crystal's structure and ground state.", "Its volume ends 8% smaller than in the measured structure from which it began. The calculation leaves out thermal and zero-point expansion."]}, "run_times": {"this_property": ["Our DFT code, r²SCAN+rVV10 single point with density of states (66 atoms, 48 k-points, 384-point k-mesh for the density of states): 6.6 min on 16 vCPUs (Intel Xeon)."]}}